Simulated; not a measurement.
{"formula": "Hg2ZnSe3", "space_group": "Cc", "property": "band gap", "method": {"name": "HSE06, without phonons or spin–orbit coupling, but for the values that name the coupling", "program": "dft"}, "notes": ["The change that spin–orbit coupling makes to the gap is from HSE06 made self-consistent with it.", "In our tests on 16 gaps under 4 eV, HSE06 with the coupling was 0.2 eV narrower than measured on average, and it can be 1 eV narrower in an ionic crystal."], "caution": "The crystal's structure or ground state is in some doubt; see the notes after the results.", "values": {"band_gap_eV": 0.57, "gap_type": "direct", "valence_top_at": "Γ", "conduction_bottom_at": "Γ", "least_direct_gap_eV": 0.57, "band_gap_with_spin_orbit_eV": 0.46, "least_direct_gap_with_spin_orbit_eV": 0.46}, "structure": {"cell": {"a": 7.29, "b": 12.711, "c": 7.276, "beta": 109.05}, "sites": [["Hg", "4a", 0, 0.0847, 0], ["Hg", "4a", 0.0058, 0.2569, 0.5009], ["Zn", "4a", 0.0007, 0.4203, -0.0008], ["Se", "4a", 0.1147, 0.4287, 0.3566], ["Se", "4a", 0.1213, 0.2623, 0.8863], ["Se", "4a", 0.1468, 0.0852, 0.3861]], "relaxed_in": "r²SCAN+rVV10", "starting_structure": "a calculated one from the Alexandria database"}, "ground_state": {"method": "r²SCAN+rVV10", "program": "dft", "energy_above_hull_meV_per_atom": 23, "band_gap_eV": 0.0, "band_gap_with_spin_orbit_eV": 0.0, "magnetic_order": "none"}, "notes_on_the_results": {"notes": ["The structure was relaxed as a metal's, since r²SCAN+rVV10 leaves it no gap.", "The remaining notes are on the crystal's structure and ground state.", "The ground state's bands, in r²SCAN+rVV10, touch or overlap only slightly, and that functional can close a real gap."], "on_the_method": {"known_error": "In our tests on 27 semiconductors to which it gave under 1 eV, HSE06 missed the measured gap by 0.2 eV on average."}}, "run_times": {"this_property": ["HSE06 single point with band energies, 6 runs (12 atoms): from 31 s (18 k-points, bands at 2 k-points) to 94 s (36 k-points, bands at 2 k-points) on 16 vCPUs, summing to 6.9 min.", "HSE06+SOC single point (12 atoms, 36 k-points): 5.5 min on 32 vCPUs (Intel Xeon).", "HSE06+SOC single point with band energies (12 atoms, 36 k-points, bands at 5 k-points): 5.9 min on 32 vCPUs (AMD EPYC).", "Together these used 7.9 vCPU-hours."]}}